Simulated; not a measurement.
{"formula": "LiMg4Os2H13", "space_group": "P6_3/mmc", "property": "effective masses", "method": {"name": "r²SCAN without spin–orbit coupling or phonons, as the bare bands' conductivity masses, averaged over each edge's carriers at 300 K", "program": "The DFT code and BoltzTraP2 26.3.1"}, "notes": ["A carrier's mass is the harmonic mean over directions.", "The distance to the next band is the least at one k-point, among the states within 0.1 eV of the edge.", "Spin–orbit coupling on its heavy atoms can change the masses markedly.", "The remaining notes are on the crystal's structure and ground state.", "The gap in r²SCAN is typically 20 to 30% too narrow, by our tests.", "With spin–orbit coupling a gap in r²SCAN is usually too narrow, so it needn't be nearer the real one than the gap without."], "caution": "Some of these results are doubtful; see the notes after them.", "structure": {"cell": {"a": 4.696, "c": 18.359}, "sites": [["Li", "2c", "1/3", "2/3", 0.25], ["Mg", "4e", 0, 0, 0.1493], ["Mg", "4f", "1/3", "2/3", 0.5525], ["Os", "4f", "1/3", "2/3", 0.1046], ["H", "2b", 0, 0, 0.25], ["H", "12k", 0.1648, 0.3296, 0.0514], ["H", "12k", 0.4992, 0.9984, 0.1604]], "relaxed_in": "r²SCAN", "starting_structure": "a calculated one from the Materials Project"}, "values": {"electron_mass_mₑ": 0.93, "electron_masses_by_direction_mₑ": {"in the ab plane": 0.9, "along c": 1.0}, "electron_density_of_states_mass_mₑ": 2.2, "effective_density_of_conduction_states_at_300_K_per_cm3": 8.4e+19, "conduction_bottom_at": "M", "distance_to_the_next_conduction_band_eV": 0.03, "hole_mass_mₑ": 8.5, "hole_masses_by_direction_mₑ": {"in the ab plane": 7.9, "along c": 10}, "hole_density_of_states_mass_mₑ": 12, "effective_density_of_valence_states_at_300_K_per_cm3": 1.1e+21, "valence_top_at": "M", "distance_to_the_next_valence_band_eV": 0.0}, "ground_state": {"method": "r²SCAN", "program": "dft", "energy_above_hull_meV_per_atom": 0, "magnetic_order": "none"}, "notes_on_the_results": {"on_the_method": {"known_error": "We have no test on bands as narrow as its holes', whose masses depend strongly on the functional, and whose real carriers often hop as small polarons."}}, "run_times": {"this_property": ["r²SCAN single point with band energies, 6 runs (40 atoms, 50 k-points): from 7 s (bands at 24 k-points) to 30 s (bands at 320 k-points) on 16 vCPUs (AMD EPYC), summing to 98 s.", "BoltzTraP2, band interpolation and Boltzmann transport (40 atoms, 12 bands, 256 irreducible k-points): 27 s on 4 vCPUs (AMD EPYC).", "Together these used 28 vCPU-minutes."]}}